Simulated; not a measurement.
{"formula": "V3Rh3Pt2", "space_group": "Immm", "property": "altermagnetism and spin splitting", "method": {"name": "r²SCAN", "program": "dft", "known_error": "Its classing of a given order agreed with a second analysis for all 137 antiferromagnets in our tests, so it is as sure as the calculated order and structure."}, "notes": ["The values leave out spin–orbit coupling.", "The remaining notes are on the crystal's structure and ground state.", "r²SCAN can give a metal moments that are too large, or that the real one lacks, and can choose the wrong order."], "caution": "The crystal's structure or ground state is in some doubt; see the notes after the results.", "structure": {"cell": {"a": 3.714, "b": 3.861, "c": 15.484}, "sites": [["V", "2a", 0, 0, 0], ["V", "4j", 0.5, 0, 0.3762], ["Rh", "2c", 0.5, 0.5, 0], ["Rh", "4j", 0.5, 0, 0.1202], ["Pt", "4i", 0, 0, 0.2537]], "relaxed_in": "r²SCAN", "starting_structure": "a calculated one from the Alexandria database"}, "values": {"is_altermagnet": false, "largest_spin_moment_within_a_sphere_μB": 0.97}, "ground_state": {"method": "r²SCAN", "program": "dft", "energy_above_hull_meV_per_atom": 84, "magnetic_order": "antiferromagnetic"}, "notes_on_the_results": {"notes": ["In the calculated order, spins are opposed in half of the V1–V2 pairs at 2.72 Å and in half of the V1–V1 pairs at 3.71 Å. An element's sites are numbered as they come in the structure. The real crystal's pattern can be another.", "It isn't an altermagnet, since a translation takes one spin's atoms to the other's, which makes the two spins' bands the same at every k-point. None of the orders that were searched is one.", "The remaining notes are on the crystal's structure and ground state.", "In its magnetic order, a distortion shifts atoms by up to 0.01 Å, which is averaged out in the structure that is given."]}}